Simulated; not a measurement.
{"formula": "Ag2CdSiSe2S2", "space_group": "C2", "property": "relaxed structure and formation energy", "method": {"name": "r²SCAN", "program": "dft", "known_error": "On compounds other than oxides and halides in our tests, it missed measured formation enthalpies by 0.06 eV per atom and volumes by 1.6% on average. Its competing phases and elements may have used any of our builds. Put on one zero, their energies agreed within 0.13 meV per atom in nine of ten, but about one magnetic run in fifty ended in another state."}, "notes": ["A learned potential took the relaxation's first steps, and DFT finished it. No distortion of lower symmetry was looked for, except any that an order of spins or orbitals brings, so the crystal may be unstable against one.", "The hull is built from a list of measured and predicted phases of these elements, in the same method. Most of those were relaxed by a learned potential and then loosely by DFT, which in a few left the potential's cell as it was.", "In our tests the cohesive energies of 22 transition metals missed by 0.4 eV per atom on average, and a compound carries its elements' errors in proportion.", "The formation energy is relative to fcc Ag, hcp Cd, diamond Si, trigonal Se and orthorhombic S₈.", "Our list of phases has no other structure of this formula, so none was compared.", "r²SCAN puts Cu's and Ag's filled d levels too high, so such a compound's gap is typically 0.6 to 1.1 eV too narrow, and can close."], "structure": {"cell": {"a": 13.061, "b": 5.675, "c": 5.685, "beta": 115.06}, "sites": [["Ag", "4c", 0.2498, 0, 0.2875], ["Cd", "2a", 0, 0.5184, 0], ["Si", "2b", 0, 0.0255, 0.5], ["Se", "4c", 0.1207, 0.7959, 0.8344], ["S", "4c", 0.1065, 0.2337, 0.3819]], "relaxed_in": "r²SCAN", "before_relaxation": {"source": "a calculated one from the Open Quantum Materials Database", "space_group": "C2", "cell": {"a": 13.1, "b": 5.751, "c": 5.759, "beta": 115.56}, "sites": [["Ag", "4c", 0.2497, 0, 0.2775], ["Cd", "2a", 0, 0.4949, 0], ["Si", "2b", 0, 0.0132, 0.5], ["Se", "4c", 0.119, 0.7843, 0.8384], ["S", "4c", 0.1094, 0.2219, 0.3922]]}}, "values": {"formation_energy_eV_per_atom": -0.499, "energy_above_hull_meV_per_atom": 33, "cohesive_energy_eV_per_atom": 3.3, "band_gap_eV": 1.1, "gap_is_direct": false, "least_direct_gap_eV": 1.24, "density_g_per_cm3": 5.03, "volume_Å3_per_atom": 23.86, "magnetic_order": "none", "dimensions_of_bonding": 3, "is_polar": true, "nearest_neighbours_Å": {"Si–S": 2.14, "Si–Se": 2.29, "Ag–S": 2.52, "Cd–S": 2.59}, "neighbours": {"Ag": "2 S at 2.52 and 2.53 Å and 2 Se at 2.67 and 2.68 Å [AgS₂Se₂ tetrahedron, angles 102 to 123°]", "Cd": "2 S at 2.59 Å and 2 Se at 2.67 Å [CdS₂Se₂ tetrahedron, angles 103 to 118°]", "Si": "2 S at 2.14 Å and 2 Se at 2.29 Å [SiS₂Se₂ tetrahedron, angles 105 to 113°]", "Se": "1 Si at 2.29 Å, 1 Cd at 2.67 Å and 2 Ag at 2.67 and 2.68 Å", "S": "1 Si at 2.14 Å, 2 Ag at 2.52 and 2.53 Å and 1 Cd at 2.59 Å"}, "shortest_distances_of_other_pairs_Å": {"Ag–Ag": 3.72, "Ag–Si": 3.93, "Ag–Cd": 3.99, "Cd–Si": 3.99}, "lowest_mixture_of_other_formulas": [{"formula": "Ag8SiSe6", "space_group": "Pmn2_1", "share_of_atoms": 0.375, "formation_energy_eV_per_atom": -0.249, "structure_is_from": "Alexandria"}, {"formula": "SiS2", "space_group": "Ibam", "share_of_atoms": 0.225, "formation_energy_eV_per_atom": -0.759, "structure_is_from": "the Materials Project"}, {"formula": "CdSe", "space_group": "P6_3mc", "share_of_atoms": 0.2, "formation_energy_eV_per_atom": -0.765, "structure_is_from": "the Materials Project"}, {"formula": "Ag2CdSiS4", "space_group": "Pmn2_1", "share_of_atoms": 0.2, "formation_energy_eV_per_atom": -0.576, "structure_is_by_analogy": true}], "energy_above_that_mixture_meV_per_atom": 33}, "notes_on_the_results": {"notes": ["Through its 2 Se and 2 S, Ag shares corners with 4 Ag (Ag–S/Se–Ag 95 to 108°), 4 Cd and 4 Si. Through its 2 Se and 2 S, Cd shares corners with 8 Ag and 4 Si. Through its 2 Se and 2 S, Si shares corners with 8 Ag and 4 Cd.", "No moments survive from a start with parallel spins.", "The band gap is indirect, from a point near k = (0, 0.45, 0.5) to Γ. The least direct gap lies at Γ. Here k is in the reciprocal axes of the conventional cell."]}, "run_times": {"relaxation_and_ground_state": ["The learned potential PET-MAD, first guess at the structure, which DFT may not use (8 atoms): 13 s on 4 vCPUs (Intel Xeon).", "r²SCAN single point, 2 runs (8 atoms): 13 s (48 k-points, spin-polarised) and 22 s (200 k-points) on 4 vCPUs.", "r²SCAN relaxation (8 atoms, 48 k-points, 5 steps): 20 s on 4 vCPUs (Intel Xeon 6975P-C).", "r²SCAN single point with band energies, 2 runs (8 atoms, 48 k-points): 17 s (bands at 23 k-points) and 38 s (bands at 87 k-points) on 4 vCPUs (Intel Xeon).", "Together these used 8.2 vCPU-minutes."]}}